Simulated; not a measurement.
{"series": "Core levels after adsorption of the dimethylaminosilanes on bare RuAl(110)", "what_changes": "the number of amino groups", "about": "These values are gathered from the members' own records, and the series may have further members that aren't given here. A pair of members is compared in the methods that have both. The methods disagree on it if two put it in opposite orders, each by more than any stated margin, and it's otherwise too close to tell if one is within that margin. Signs are counted likewise. A percentage is null where the mean size is within the margin. Agreement between methods doesn't show that they're right.", "quantities": [{"quantity": "Si 2p3/2 binding energy from the Fermi level, in eV", "methods_and_checks": ["Plane-wave PAW DFT in VASP 6.6.1, as the difference of total energies with and without a core hole, corrected on a surface for the hole's periodic images. Each functional takes the same structure, which r²SCAN+rVV10 in our DFT code relaxed, mostly from a learned potential's proposal. Each element's binding energies are tied to one measured line, so the functionals' agreement on their size shows little, and it's their changes between members that test them. The runs have a frozen core, and on our test molecules r²SCAN's 2p shifts of Al, Si, P and S were on average 6 to 7% larger than all-electron PySCF's, by up to 0.6 eV, and some metals' were off by as large a share or more. A small shift whose initial- and final-state parts nearly cancel can be off by a larger one. A member with unlike atoms of an element gives the sort that its note names. Unless the quantity names an element, that atom can be of another element from one member to the next, as the one that binds comes first. Outside metals each face has its own zero, its vacuum level, so a change of binding energy between faces includes that of their potentials, and spectra wouldn't show it as it stands. Members can differ in their site and coverage, and their own records have the known errors."], "members": [{"member": "SiH3(NMe2)", "note": "2p3/2 of Si in SiH3(NMe2), bonded to 3 H and N; its sort is unchecked against measurements", "r²SCAN": 101.23, "RPBE": 101.21, "PBEsol": 101.11}, {"member": "SiH2(NMe2)2", "note": "2p3/2 of Si in SiH2(NMe2)2, bonded to 2 H and 2 N, and to 2 Ru of the surface; its sort is unchecked against measurements", "r²SCAN": 99.99, "RPBE": 100.02, "PBEsol": 100.01}, {"member": "SiH(NMe2)3", "note": "2p3/2 of Si in SiH(NMe2)3, bonded to H and 3 N; its own record has a doubt; its sort is unchecked against measurements. With a hole in every cell the work function is under 2 eV, so the species probably draws too many electrons.", "r²SCAN": 101.93, "RPBE": 101.89, "PBEsol": 101.79}], "agreement": {"margin": 0.1, "all methods": {"on_each_member's_sign": {"agree": 3, "disagree": 0}, "on_each_pair's_order": {"agree": 3, "disagree": 0}}, "RPBE against r²SCAN": {"on_each_member's_sign": {"agree": 3, "disagree": 0}, "on_each_pair's_order": {"agree": 3, "disagree": 0}, "mean_difference": -0.01, "mean_absolute_difference_as_percent_of_the_mean_size": 0.0, "mean_absolute_difference_in_changes_between_members_as_percent_of_their_mean_size": 3.6}, "PBEsol against r²SCAN": {"on_each_member's_sign": {"agree": 3, "disagree": 0}, "on_each_pair's_order": {"agree": 3, "disagree": 0}, "mean_difference": -0.08, "mean_absolute_difference_as_percent_of_the_mean_size": 0.1, "mean_absolute_difference_in_changes_between_members_as_percent_of_their_mean_size": 8.2}}}, {"quantity": "shift of the named atom's line from the free molecule's, in eV", "methods_and_checks": ["Plane-wave PAW DFT in VASP 6.6.1, as the difference of total energies with and without a core hole, corrected on a surface for the hole's periodic images. Each functional takes the same structure, which r²SCAN+rVV10 in our DFT code relaxed, mostly from a learned potential's proposal. Each element's binding energies are tied to one measured line, so the functionals' agreement on their size shows little, and it's their changes between members that test them. The runs have a frozen core, and on our test molecules r²SCAN's 2p shifts of Al, Si, P and S were on average 6 to 7% larger than all-electron PySCF's, by up to 0.6 eV, and some metals' were off by as large a share or more. A small shift whose initial- and final-state parts nearly cancel can be off by a larger one. A member with unlike atoms of an element gives the sort that its note names. Unless the quantity names an element, that atom can be of another element from one member to the next, as the one that binds comes first. Outside metals each face has its own zero, its vacuum level, so a change of binding energy between faces includes that of their potentials, and spectra wouldn't show it as it stands. Members can differ in their site and coverage, and their own records have the known errors."], "members": [{"member": "SiH3(NMe2)", "note": "2p3/2 of Si in SiH3(NMe2), bonded to 3 H and N; counted from free SiH3(NMe2)'s Si bonded to 3 H and N; its sort is unchecked against measurements", "r²SCAN": -0.74, "RPBE": -0.87, "PBEsol": -0.77}, {"member": "SiH2(NMe2)2", "note": "2p3/2 of Si in SiH2(NMe2)2, bonded to 2 H and 2 N, and to 2 Ru of the surface; counted from free SiH2(NMe2)2's Si bonded to 2 H and 2 N; its sort is unchecked against measurements", "r²SCAN": -1.6, "RPBE": -1.66, "PBEsol": -1.48}, {"member": "SiH(NMe2)3", "note": "2p3/2 of Si in SiH(NMe2)3, bonded to H and 3 N; counted from free SiH(NMe2)3's Si bonded to H and 3 N; its own record has a doubt; its sort is unchecked against measurements. With a hole in every cell the work function is under 2 eV, so the species probably draws too many electrons.", "r²SCAN": 0.52, "RPBE": 0.4, "PBEsol": 0.51}], "agreement": {"margin": 0.1, "all methods": {"on_each_member's_sign": {"agree": 3, "disagree": 0}, "on_each_pair's_order": {"agree": 3, "disagree": 0}}, "RPBE against r²SCAN": {"on_each_member's_sign": {"agree": 3, "disagree": 0}, "on_each_pair's_order": {"agree": 3, "disagree": 0}, "mean_difference": -0.103, "mean_absolute_difference_as_percent_of_the_mean_size": 10.8, "mean_absolute_difference_in_changes_between_members_as_percent_of_their_mean_size": 3.3}, "PBEsol against r²SCAN": {"on_each_member's_sign": {"agree": 3, "disagree": 0}, "on_each_pair's_order": {"agree": 3, "disagree": 0}, "mean_difference": 0.0267, "mean_absolute_difference_as_percent_of_the_mean_size": 5.6, "mean_absolute_difference_in_changes_between_members_as_percent_of_their_mean_size": 7.1}}}, {"quantity": "N 1s binding energy from the Fermi level, in eV", "methods_and_checks": ["Plane-wave PAW DFT in VASP 6.6.1, as the difference of total energies with and without a core hole, corrected on a surface for the hole's periodic images. Each functional takes the same structure, which r²SCAN+rVV10 in our DFT code relaxed, mostly from a learned potential's proposal. Each element's binding energies are tied to one measured line, so the functionals' agreement on their size shows little, and it's their changes between members that test them. The runs have a frozen core, and on our test molecules r²SCAN's 2p shifts of Al, Si, P and S were on average 6 to 7% larger than all-electron PySCF's, by up to 0.6 eV, and some metals' were off by as large a share or more. A small shift whose initial- and final-state parts nearly cancel can be off by a larger one. A member with unlike atoms of an element gives the sort that its note names. Unless the quantity names an element, that atom can be of another element from one member to the next, as the one that binds comes first. Outside metals each face has its own zero, its vacuum level, so a change of binding energy between faces includes that of their potentials, and spectra wouldn't show it as it stands. Members can differ in their site and coverage, and their own records have the known errors."], "members": [{"member": "SiH3(NMe2)", "note": "1s of N in SiH3(NMe2), bonded to 2 C and Si, and to Ru of the surface; its sort is unchecked against measurements", "r²SCAN": 399.52, "RPBE": 399.56, "PBEsol": 399.66}, {"member": "SiH2(NMe2)2", "note": "1s of N in SiH2(NMe2)2, bonded to 2 C and Si, and to Ru of the surface; its sort is unchecked against measurements", "r²SCAN": 398.23, "RPBE": 398.3, "PBEsol": 398.46}, {"member": "SiH(NMe2)3", "note": "1s of N in SiH(NMe2)3, bonded to 2 C and Si, and to Ru of the surface; its own record has a doubt; its sort is unchecked against measurements. With a hole in every cell the work function is under 2 eV, so the species probably draws too many electrons.", "r²SCAN": 399.7, "RPBE": 399.72, "PBEsol": 399.82}], "agreement": {"margin": 0.1, "all methods": {"on_each_member's_sign": {"agree": 3, "disagree": 0}, "on_each_pair's_order": {"agree": 3, "disagree": 0}}, "RPBE against r²SCAN": {"on_each_member's_sign": {"agree": 3, "disagree": 0}, "on_each_pair's_order": {"agree": 3, "disagree": 0}, "mean_difference": 0.0433, "mean_absolute_difference_as_percent_of_the_mean_size": 0.0, "mean_absolute_difference_in_changes_between_members_as_percent_of_their_mean_size": 3.4}, "PBEsol against r²SCAN": {"on_each_member's_sign": {"agree": 3, "disagree": 0}, "on_each_pair's_order": {"agree": 3, "disagree": 0}, "mean_difference": 0.163, "mean_absolute_difference_as_percent_of_the_mean_size": 0.0, "mean_absolute_difference_in_changes_between_members_as_percent_of_their_mean_size": 7.5}}}, {"quantity": "C 1s binding energy from the Fermi level, in eV", "methods_and_checks": ["Plane-wave PAW DFT in VASP 6.6.1, as the difference of total energies with and without a core hole, corrected on a surface for the hole's periodic images. Each functional takes the same structure, which r²SCAN+rVV10 in our DFT code relaxed, mostly from a learned potential's proposal. Each element's binding energies are tied to one measured line, so the functionals' agreement on their size shows little, and it's their changes between members that test them. The runs have a frozen core, and on our test molecules r²SCAN's 2p shifts of Al, Si, P and S were on average 6 to 7% larger than all-electron PySCF's, by up to 0.6 eV, and some metals' were off by as large a share or more. A small shift whose initial- and final-state parts nearly cancel can be off by a larger one. A member with unlike atoms of an element gives the sort that its note names. Unless the quantity names an element, that atom can be of another element from one member to the next, as the one that binds comes first. Outside metals each face has its own zero, its vacuum level, so a change of binding energy between faces includes that of their potentials, and spectra wouldn't show it as it stands. Members can differ in their site and coverage, and their own records have the known errors."], "members": [{"member": "SiH3(NMe2)", "note": "1s of C in SiH3(NMe2), bonded to 3 H and N; its sort is unchecked against measurements", "r²SCAN": 285.8, "RPBE": 285.78, "PBEsol": 285.71}, {"member": "SiH2(NMe2)2", "note": "1s of C in SiH2(NMe2)2, bonded to 3 H and N; its sort is unchecked against measurements", "r²SCAN": 285.12, "RPBE": 285.12, "PBEsol": 285.08}, {"member": "SiH(NMe2)3", "note": "1s of C in SiH(NMe2)3, bonded to 3 H and N; its own record has a doubt; its sort is unchecked against measurements. With a hole in every cell the work function is under 2 eV, so the species probably draws too many electrons.", "r²SCAN": 286.03, "RPBE": 285.99, "PBEsol": 285.94}], "agreement": {"margin": 0.1, "all methods": {"on_each_member's_sign": {"agree": 3, "disagree": 0}, "on_each_pair's_order": {"agree": 3, "disagree": 0}}, "RPBE against r²SCAN": {"on_each_member's_sign": {"agree": 3, "disagree": 0}, "on_each_pair's_order": {"agree": 3, "disagree": 0}, "mean_difference": -0.02, "mean_absolute_difference_as_percent_of_the_mean_size": 0.0, "mean_absolute_difference_in_changes_between_members_as_percent_of_their_mean_size": 4.4}, "PBEsol against r²SCAN": {"on_each_member's_sign": {"agree": 3, "disagree": 0}, "on_each_pair's_order": {"agree": 3, "disagree": 0}, "mean_difference": -0.0733, "mean_absolute_difference_as_percent_of_the_mean_size": 0.0, "mean_absolute_difference_in_changes_between_members_as_percent_of_their_mean_size": 5.5}}}, {"quantity": "shift from the substrate's own line, of a surface atom that the species has changed, in eV", "methods_and_checks": ["Plane-wave PAW DFT in VASP 6.6.1, as the difference of total energies with and without a core hole, corrected on a surface for the hole's periodic images. Each functional takes the same structure, which r²SCAN+rVV10 in our DFT code relaxed, mostly from a learned potential's proposal. Each element's binding energies are tied to one measured line, so the functionals' agreement on their size shows little, and it's their changes between members that test them. The runs have a frozen core, and on our test molecules r²SCAN's 2p shifts of Al, Si, P and S were on average 6 to 7% larger than all-electron PySCF's, by up to 0.6 eV, and some metals' were off by as large a share or more. A small shift whose initial- and final-state parts nearly cancel can be off by a larger one. A member with unlike atoms of an element gives the sort that its note names. Unless the quantity names an element, that atom can be of another element from one member to the next, as the one that binds comes first. Outside metals each face has its own zero, its vacuum level, so a change of binding energy between faces includes that of their potentials, and spectra wouldn't show it as it stands. Members can differ in their site and coverage, and their own records have the known errors."], "members": [{"member": "SiH3(NMe2)", "note": "3d5/2 of surface Ru bonded to 6 Al and 4 Ru, and to N of the species; its sort is unchecked against measurements", "r²SCAN": 0.22, "RPBE": 0.2, "PBEsol": 0.22}, {"member": "SiH2(NMe2)2", "note": "3d5/2 of surface Ru bonded to 6 Al and 4 Ru, and to N and Si of the species; its sort is unchecked against measurements", "r²SCAN": 0.36, "RPBE": 0.32, "PBEsol": 0.32}, {"member": "SiH(NMe2)3", "note": "3d5/2 of surface Ru bonded to 6 Al and 4 Ru, and to N of the species; its sort is unchecked against measurements", "r²SCAN": 0.16, "RPBE": 0.14, "PBEsol": 0.16}], "agreement": {"margin": 0.1, "all methods": {"on_each_member's_sign": {"agree": 3, "disagree": 0}, "on_each_pair's_order": {"agree": 1, "disagree": 0, "too_close_to_tell": 2}}, "RPBE against r²SCAN": {"on_each_member's_sign": {"agree": 3, "disagree": 0}, "on_each_pair's_order": {"agree": 2, "disagree": 0, "too_close_to_tell": 1}, "mean_difference": -0.0267, "mean_absolute_difference_as_percent_of_the_mean_size": 10.8, "mean_absolute_difference_in_changes_between_members_as_percent_of_their_mean_size": 10.0}, "PBEsol against r²SCAN": {"on_each_member's_sign": {"agree": 3, "disagree": 0}, "on_each_pair's_order": {"agree": 1, "disagree": 0, "too_close_to_tell": 2}, "mean_difference": -0.0133, "mean_absolute_difference_as_percent_of_the_mean_size": 5.4, "mean_absolute_difference_in_changes_between_members_as_percent_of_their_mean_size": 20.0}}}]}